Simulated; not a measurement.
{"formula": "La3Rh2Cu2Si4", "space_group": "Immm", "property": "electric field gradients and quadrupole couplings", "method": {"name": "r²SCAN", "program": "dft", "known_error": "In our tests on 74 crystals, 83 quadrupole couplings of various elements lay typically 10% from the measured ones, and within 25% four times in five, though small ones can be far off."}, "notes": ["The gradients are for atoms at rest. Vzz is the tensor's principal value of largest size. A coupling is the size of eQVzz/h, for the isotope's tabulated quadrupole moment Q (Stone, IAEA, INDC(NDS)-0833, 2021). A site's number counts its element's sites in the structure's order."], "caution": "Some of these results are doubtful; see the notes after them.", "values": {"sites": {"La1": {"Vzz_1e21_V_per_m2": -6.96, "asymmetry": 0.21, "isotope": "139La", "quadrupole_coupling_size_MHz": 34.7, "highest_NQR_line_MHz": 7.4}, "La2": {"Vzz_1e21_V_per_m2": -7.75, "asymmetry": 0.54, "isotope": "139La", "quadrupole_coupling_size_MHz": 38.6, "highest_NQR_line_MHz": 8.02}, "Rh": {"Vzz_1e21_V_per_m2": 12.6, "asymmetry": 0.17}, "Cu": {"Vzz_1e21_V_per_m2": -0.55, "asymmetry": 0.65, "Vzz_axis": "along c", "isotope": "63Cu", "quadrupole_coupling_size_MHz": 2.93, "highest_NQR_line_MHz": 1.56}, "Si1": {"Vzz_1e21_V_per_m2": -1.96, "asymmetry": 0.07}, "Si2": {"Vzz_1e21_V_per_m2": 0.1, "asymmetry": 0.96}}}, "structure": {"cell": {"a": 4.167, "b": 4.242, "c": 24.383}, "sites": [["La", "2a", 0, 0, 0], ["La", "4j", 0.5, 0, 0.1497], ["Rh", "4j", 0.5, 0, 0.4018], ["Cu", "4i", 0, 0, 0.249], ["Si", "4i", 0, 0, 0.4507], ["Si", "4j", 0.5, 0, 0.3015]], "relaxed_in": "r²SCAN", "starting_structure": "a calculated one from the Open Quantum Materials Database"}, "ground_state": {"method": "r²SCAN", "program": "dft", "energy_above_hull_meV_per_atom": 76, "magnetic_order": "none"}, "notes_on_the_results": {"notes": ["By Löwdin's projections, Cu's d orbitals hold 9.68 electrons, and dxy + dx²−y² − (dxz + dyz)/2 − dz² is +0.01, with z along the axis of Vzz. These counts move charge from anions to cations, so they compare only between sites with like neighbours, and to about 0.03 electron. A positive imbalance makes Vzz more positive, but uneven p orbitals, which aren't counted, often outweigh it.", "At La1, La2, Rh, Si1 and Si2, a coarser mesh of k-points may change the gradient by up to a quarter, or by 0.04 × 10²¹ V/m² where it is small.", "Where the asymmetry is near 1, Vzz's sign and axis say little."]}, "run_times": {"this_property": ["r²SCAN single point with electric field gradients (11 atoms, 880 k-points): 29 s on 16 vCPUs (Intel Xeon).", "r²SCAN single point with electric field gradients (11 atoms, 400 k-points): 55 s on 4 vCPUs (Intel Xeon).", "r²SCAN single point (11 atoms, 400 k-points): 62 s on 4 vCPUs (Intel Xeon).", "Together these used 16 vCPU-minutes."]}}